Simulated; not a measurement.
{"formula": "Mg6RhSb2", "space_group": "P-62m", "property": "plasma frequency and Fermi velocity", "method": {"name": "r²SCAN", "program": "The DFT code and BoltzTraP2 26.3.1", "known_error": "In our tests on 28 metals, its plasma frequencies missed the measured ones by 13% in the median and were mostly too high, most of all in the magnets Fe and FeSn, at 1.7 and 2.6 times the measured."}, "notes": ["BoltzTraP2 interpolated the bands from 252 irreducible k-points. The sums over the Fermi surface are at 300 K, without spin–orbit coupling. The plasma frequency is Drude's, unscreened. All electrons are taken to have one mean free path λ, which isn't calculated. Correlations that make electrons heavier are left out."], "values": {"plasma_frequency_eV": 4.18, "rms_fermi_velocity_1e5_m_per_s": 6.46, "resistivity_times_mean_free_path_1e-16_ohm_m2": 18.9, "lowest_plasma_frequency_eV": 4.17, "highest_plasma_frequency_eV": 4.18, "resistivity_times_mean_free_path_along_best_axis_1e-16_ohm_m2": 18.3, "resistivity_times_mean_free_path_along_worst_axis_1e-16_ohm_m2": 19.2}, "structure": {"cell": {"a": 7.345, "c": 4.178}, "sites": [["Mg", "3f", 0.3729, 0, 0], ["Mg", "3g", 0.7657, 0, 0.5], ["Rh", "1a", 0, 0, 0], ["Sb", "2d", "1/3", "2/3", 0.5]], "relaxed_in": "r²SCAN", "starting_structure": "a calculated one from the Alexandria database"}, "ground_state": {"method": "r²SCAN", "program": "dft", "energy_above_hull_meV_per_atom": 56, "magnetic_order": "none"}, "notes_on_the_results": {"notes": ["The plasma frequency is 4.18 eV in the ab plane and 4.17 along c, with a root mean square of 4.18. On their own k-mesh, these sums have 0.35 states per eV and atom at the Fermi level.", "The resistivity times λ is 19.2 × 10⁻¹⁶ Ω m² in the ab plane and 18.3 along c, with a harmonic mean of 18.9."]}, "run_times": {"this_property": ["r²SCAN single point with band energies, 2 runs (9 atoms, 270 k-points): 17 s (bands at 48 k-points) and 23 s (bands at 108 k-points) on 4 vCPUs (AMD EPYC).", "r²SCAN single point with band energies, 3 runs (9 atoms, 270 k-points): from 13 s (bands at 252 k-points) to 23 s (bands at 320 k-points) on 16 vCPUs (AMD EPYC), summing to 58 s.", "BoltzTraP2, band interpolation and Boltzmann transport, 3 runs (9 atoms, 6 bands): from 8 s (48 irreducible k-points) to 13 s (252 irreducible k-points) on 4 vCPUs (AMD EPYC), summing to 29 s.", "Together these used 20 vCPU-minutes."]}}